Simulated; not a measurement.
{"formula": "MnNbTe2", "space_group": "Cmce", "property": "band gap", "method": {"name": "HSE06, without phonons or spin–orbit coupling", "program": "dft", "known_error": "In our tests HSE06 left no gap in two magnets that are measured to have one of about 1 eV or more."}, "notes": ["The calculation keeps the crystal's symmetry, so it could miss a gap that needs orbitals or charges to order, or atoms to pair.", "Spin–orbit coupling, which is left out, can open a gap in a partly filled 4d or 5d shell.", "The remaining notes are on the crystal's structure and ground state.", "r²SCAN+rVV10 can give a metal moments that are too large, or that the real one lacks, and can choose the wrong order."], "caution": "The crystal's structure or ground state is in some doubt; see the notes after the results.", "values": {"band_gap_eV": 0.0}, "structure": {"cell": {"a": 8.348, "b": 14.871, "c": 6.372}, "sites": [["Mn", "8f", 0, 0.0685, 0.149], ["Nb", "8d", 0.276, 0, 0], ["Te", "8e", 0.25, 0.1645, 0.25], ["Te", "8f", 0, 0.1052, 0.735]], "relaxed_in": "r²SCAN+rVV10", "starting_structure": "a guess, made by putting other elements into another crystal's structure, and relaxing or resizing it with learned potentials"}, "ground_state": {"method": "r²SCAN+rVV10", "program": "dft", "energy_above_hull_meV_per_atom": 90, "band_gap_eV": 0.0, "band_gap_with_spin_orbit_eV": 0.0, "magnetic_order": "antiferromagnetic", "kind_of_order_is_decided_in_this_method": false}, "notes_on_the_results": {"notes": ["The valence and conduction bands overlap, by at least 0.20 eV.", "The remaining notes are on the crystal's structure and ground state.", "The crystal's relaxation began in space group P2_1/c with 16 atoms in the primitive cell, and ended within 0.03 Å of the higher symmetry of space group Cmce.", "The magnetic order is undecided, since the lowest states are too close to rank with confidence."]}, "run_times": {"this_property": ["HSE06 single point with band energies, 2 runs (32 atoms, 8 k-points, bands at 9 k-points, spin-polarised): 2.4 to 2.6 min each on 32 vCPUs (Intel Xeon).", "PBEsol+U single point, 4 runs (32 atoms, 4 k-points, spin-polarised): 12 to 18 s each on 4 vCPUs (Intel Xeon), summing to 62 s.", "PBEsol+U search for the lowest filling of the orbitals (32 atoms, 4 k-points, spin-polarised, light settings): 1.7 min on 16 vCPUs (Intel Xeon).", "Together these used 3.2 vCPU-hours."]}}